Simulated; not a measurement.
{"material": "amorphous W₇₆Zr₂₄", "nominal_atomic_percent": {"W": 76.0, "Zr": 24.0}, "how_its_cells_were_made": "The learned potential PET-MAD-S 1.6 cooled 6 melts of about 100 atoms (starting temperature 2800 to 3300 K) at 24 to 230 K/ps, with its pressure corrected to DFT's, to 45% of their starting temperature, and then to 300 K in a few ps. VASP, in r²SCAN at one k-point, without spin, then relaxed each glass's atoms and volume at 0 K. So fast a quench leaves more disorder than a real glass has, and the composition may really crystallise or unmix.", "cell": "Number 2 of 6. One cell's values scatter about the glass's.", "atoms_in_the_cell": {"W": 76, "Zr": 24}, "structure": {"method": "A learned potential's quench, relaxed in r²SCAN by VASP.", "cubic_cell_side_angstrom": 12.194, "positions_angstrom": {"W": [[3.76, 6.02, 0.78], [2.98, 6.34, 10.16], [10.04, 11.68, 6.83], [11.57, 5.0, 1.57], [5.54, 9.81, 9.45], [7.38, 3.61, 2.12], [2.81, 10.4, 4.52], [2.18, 4.29, 1.84], [2.08, 8.09, 11.93], [9.94, 3.94, 8.18], [3.48, 11.58, 1.98], [12.06, 7.27, 6.33], [3.17, 5.97, 3.86], [4.07, 0.61, 4.45], [9.5, 4.04, 3.84], [9.76, 3.24, 0.82], [6.55, 8.8, 1.27], [0.68, 10.02, 10.45], [4.87, 4.12, 3.13], [9.06, 8.37, 0.78], [10.28, 9.93, 2.64], [8.76, 3.1, 10.21], [4.38, 10.28, 7.05], [0.29, 5.39, 4.11], [10.74, 10.62, 0.02], [9.78, 9.09, 5.52], [0.09, 10.17, 5.16], [10.93, 1.66, 8.56], [8.42, 0.83, 8.94], [9.19, 5.99, 1.94], [8.24, 11.23, 4.53], [10.6, 12.03, 4.18], [3.2, 10.48, 11.71], [1.35, 6.86, 2.04], [11.39, 4.07, 6.05], [1.59, 8.01, 4.56], [11.27, 9.42, 7.86], [4.84, 8.16, 11.5], [10.81, 0.53, 1.61], [8.33, 4.74, 6.32], [8.81, 1.51, 3.09], [7.22, 5.23, 8.86], [3.19, 1.94, 1.79], [5.21, 3.45, 0.6], [9.77, 6.46, 4.97], [7.31, 5.53, 4.05], [2.68, 7.16, 7.52], [5.62, 10.99, 0.49], [1.0, 5.62, 11.7], [10.17, 8.73, 10.35], [0.4, 11.79, 8.08], [9.34, 1.95, 5.98], [7.64, 4.61, 11.83], [11.5, 2.59, 3.56], [11.64, 7.9, 0.31], [2.03, 5.15, 6.16], [4.13, 8.11, 5.53], [6.5, 6.2, 1.31], [5.23, 7.28, 8.52], [5.85, 2.83, 10.15], [7.01, 2.81, 7.74], [1.73, 9.63, 7.28], [12.02, 1.21, 5.9], [5.94, 0.22, 9.58], [5.36, 5.48, 10.83], [3.07, 9.03, 9.44], [0.44, 7.66, 9.52], [4.42, 0.9, 11.8], [8.1, 8.33, 3.36], [0.4, 2.45, 1.18], [11.26, 7.67, 3.28], [8.14, 11.15, 1.94], [5.52, 7.18, 3.5], [10.5, 11.34, 9.63], [10.2, 1.12, 11.35], [2.26, 0.15, 6.24]], "Zr": [[7.08, 7.82, 6.16], [6.75, 2.66, 4.87], [0.91, 9.93, 1.86], [5.22, 5.24, 6.0], [3.14, 12.04, 9.15], [8.03, 10.66, 11.14], [2.91, 3.37, 11.09], [2.25, 2.94, 4.65], [7.51, 7.58, 10.53], [4.0, 4.52, 8.38], [1.45, 2.4, 7.91], [1.17, 0.38, 3.32], [6.64, 0.04, 6.62], [11.89, 3.26, 10.77], [4.41, 1.92, 7.1], [10.2, 5.81, 10.96], [0.53, 5.12, 8.6], [1.1, 0.36, 11.74], [9.77, 6.9, 7.96], [8.24, 9.91, 8.2], [3.69, 8.75, 2.21], [5.94, 0.98, 2.49], [7.52, 1.42, 0.04], [5.69, 10.28, 3.99]]}}, "density": {"method": "The volume that VASP's r²SCAN gave after the learned potential's quench.", "known_error": "Against 31 measured amorphous metals it was 3% high on average, and its root-mean-square error in a change was 9%.", "g_per_cm3": 14.8}, "resistivity": {"method": "Calculated by the Kubo–Greenwood formula, in r²SCAN without spin, by our plane-wave PAW DFT code, at 500 eV on a shifted 3×3×3 mesh. The formula's delta function is broadened to a half-width of 0.1 eV at 1/e of its height. The conductivity is averaged over the axes. The structure is VASP's relaxed one, with no thermal motion, so the temperature enters only by the Fermi function. Spin–orbit coupling, localisation beyond the cell, and a real sample's impurities, voids and surfaces are left out.", "known_error": "It narrowly missed our bar on 93 measured amorphous metals with under 40% of Mn, Fe and Co. It was about 10% low on average, and the root-mean-square error of the logarithm was 26% (32% among films), against 53% for one constant. By a split made afterwards, the 71 that are based on transition metals give 21% against 28%, with 83% of clearly different pairs in the right order, where our bar is 85%. All ten that measure over 300 µΩ cm came out at 0.4 to 0.7 of that. Only one of the 93 held nitrogen, and none was a boride or phosphide of an early transition metal.", "cautions": ["Some of these results are doubtful; see the notes after them."], "at_300_k_microohm_cm": 153.0, "at_other_broadenings_microohm_cm": {"0.05 eV": 164.0, "0.2 eV": 149.0, "0.4 eV": 142.0}, "notes_on_the_results": {"cautions": ["In this cell, the program found no broadening at which the conductivity is level at 300 K.", "Among the checked alloys that were calculated at 100 to 200 µΩ cm, one constant did as well as this method (22%), so a small difference from another such alloy may not be real."]}}, "density_of_states": {"method": "Our sums over the same levels, in r²SCAN without spin, by our plane-wave PAW DFT code, each broadened by exp(−x²/s²) with s = 0.15 eV, and counting both spins.", "known_error": "It wasn't checked against measurements. A measured Sommerfeld coefficient is larger than the bare one, by the electrons' coupling to vibrations and spins.", "at_the_fermi_level_per_ev_and_atom": 0.77}, "run_times": ["r²SCAN ground state and Kubo–Greenwood sums in our DFT code (100 atoms): 342 s on 16 vCPUs (AMD EPYC)."]}